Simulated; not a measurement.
{"material": "amorphous SiO₂/largely crystalline HfO₂ with an oxide layer of 75% Ce and 25% Sc", "family": "dipole layers between amorphous silica and largely crystalline hafnia", "design": {"dopant": "Ce", "codopant": "Sc", "share": 25}, "added_cations_1e14_per_cm2": {"Ce": 5.44, "Sc": 1.81}, "method": "Learned potentials made this structure. NEP89 quenched the two films, and PET-MAD relaxed them, and then, with every mass set to 25 u, melted the middle of the stack at 5000 K, held it at 3200 K for 4.5 ps, cooled it to 1400 K in 9 ps and then to 100 K, and relaxed it. r²SCAN at 500 eV (PAW, Γ point, dipole correction) then relaxed it for up to 12 steps, towards 0.12 eV/Å. Atoms tagged 0 stayed where the potentials put them, and those tagged 2 moved as one body. The undoped stacks' and crystalline oxides' values were calculated beforehand in the DFT code, with the same PAW files. A threshold shift is the vacuum step of a blank, which is the same stack with a layer of HfO₂, less this stack's.", "check_against_measurements": "This method missed its check: for six elements, differences between mean shifts were 0.32 V off, where 0.25 was allowed and predicting no change gives 0.44. That supports a large change's direction, and not its size. The other quantities are unchecked. No measured shift was compared for Ce. Measured with Sc alone, in other stacks: −0.05 V for a whole film of its oxide, with fixed charge taken out (Adachi et al., ECS Transactions 11(4), 157, 2007).", "limits": "There is no silicon channel, gate metal or fixed charge, and the layer was put at the interface by hand. The potentials have no explicit long-range electrostatics. PET-MAD's energies favour large dipoles more than r²SCAN's do, so it probably exaggerates differences between layers. The slab's free faces can set its gap. The melt's height is fixed by an assumed volume for each oxide, which the added thickness mostly repeats.", "note": "This is one small glass. Its step scatters from glass to glass by 0.6 to 1.2 V, depending on the layer, so only the mean of many is a prediction. A state's shares are as the DFT code divides it among the atoms, and another division would give other shares.", "zero_of_the_shifts": "The blank only adds HfO₂ to HfO₂, which should shift nothing, yet its vacuum step lies 0.26 ± 0.05 V from that of the stack with no layer, for an unknown cause. So the zero of these shifts is unsure by about that much, and those from the blank were mostly more negative than the measured ones.", "threshold_shift_of_all_cells_V": {"mean": -0.376, "standard_error": 0.057, "cells": 125, "mean_from_the_stack_with_no_layer": -0.111}, "r2SCAN": {"vacuum_step_hafnia_less_silica_eV": -1.58, "slab_gap_eV": 1.371, "highest_filled_state_shares": {"O": 0.94, "Si": 0.01, "Hf": 0.04, "Sc": 0.0, "Ce": 0.01}, "lowest_empty_state_shares": {"O": 0.05, "Si": 0.0, "Hf": 0.0, "Sc": 0.0, "Ce": 0.95}, "threshold_shift_V": -0.116, "largest_force_left_eV_per_angstrom": 0.074, "dopants": {"Ce": {"effective_coordination_number": 4.52, "oxygen_bond_angstrom": 2.208, "share_of_its_oxygens_on_Si": 0.46, "share_of_its_oxygens_on_Hf": 0.61}, "Sc": {"effective_coordination_number": 4.72, "oxygen_bond_angstrom": 2.066, "share_of_its_oxygens_on_Si": 0.55, "share_of_its_oxygens_on_Hf": 0.55}}, "Si_O_Si_bridges": 38, "oxygens_on_one_Si": 20, "O_O_bonds": 0}, "structure_from_the_learned_potentials": {"cell_angstrom": [10.5, 10.5, 29.0], "elements": "O O O O O Si Si O O O O O O O Si O O Si O O O Si Si Si Si O O Si O O O Si O Si O O O O O O O Si O O O Si O Si O O Si Si O O Si O Si O O Si Si O O O Si O Si O O Si O Si O O O O Hf Hf O Hf Hf O O O O O O O O Hf O O Hf Hf O Hf O Hf Hf O O O Hf O Hf Hf O Hf O Hf O O O O Hf O Hf Hf O Hf O Hf O Hf O O O O O O O O O O O O O O O Hf Hf Hf O O O Sc Ce O Ce O O O O Ce Ce O O O O O Ce Sc O O Ce O O", "tags": "00010000110000011110000101110100111110010010011010111110110100111001111021121221221111122221212221111121122211212212122211121112221211222121211211111111111111111111111", "positions_angstrom": [[8.595, 2.858, 5.031], [7.49, 2.323, 7.341], [4.572, 2.184, 7.625], [4.561, 8.901, 10.011], [8.938, 7.068, 8.282], [7.246, 3.088, 5.932], [4.482, 1.883, 6.036], [7.182, 4.684, 6.215], [7.755, 3.508, 11.843], [3.46, 0.738, 9.528], [0.291, 10.341, 7.695], [3.583, 8.041, 5.579], [9.866, 8.601, 5.989], [5.073, 6.066, 6.143], [10.054, 2.414, 5.633], [10.148, 4.729, 11.429], [2.208, 5.522, 12.044], [4.847, 1.523, 9.096], [9.179, 6.401, 15.953], [5.875, 2.416, 5.352], [7.478, 7.368, 6.181], [3.532, 6.531, 6.183], [8.811, 2.454, 8.263], [6.054, 9.546, 10.144], [6.568, 6.095, 6.718], [8.772, 3.672, 9.332], [1.102, 5.743, 9.531], [5.416, 7.076, 12.879], [2.935, 6.519, 7.704], [3.486, 4.744, 9.593], [10.207, 0.818, 5.295], [3.209, 9.513, 6.167], [5.205, 2.668, 10.164], [0.59, 8.859, 10.963], [0.356, 7.322, 11.432], [0.269, 9.799, 12.232], [9.015, 1.136, 9.189], [2.65, 5.409, 5.369], [6.499, 6.269, 8.339], [10.049, 3.425, 15.953], [4.184, 0.282, 5.791], [2.167, 3.931, 5.91], [1.978, 9.107, 10.192], [8.343, 9.506, 7.808], [10.048, 2.59, 7.243], [7.65, 6.869, 9.313], [4.656, 2.713, 13.109], [9.527, 10.202, 8.705], [8.018, 5.864, 10.503], [0.786, 3.398, 5.207], [0.864, 3.088, 15.041], [3.406, 7.64, 16.741], [9.858, 9.266, 9.969], [5.995, 0.324, 9.105], [0.868, 5.781, 11.153], [2.064, 4.099, 7.545], [3.26, 9.632, 9.358], [4.472, 8.398, 13.152], [1.741, 9.798, 5.571], [8.662, 4.374, 10.815], [8.673, 8.107, 7.013], [3.147, 9.31, 7.769], [7.389, 8.045, 17.993], [7.862, 4.76, 18.038], [3.453, 9.042, 14.24], [3.262, 2.797, 5.506], [2.335, 5.307, 8.615], [7.122, 8.298, 9.924], [3.008, 0.107, 14.179], [5.598, 5.028, 15.146], [6.516, 10.112, 11.596], [0.245, 10.005, 6.105], [3.891, 2.772, 23.902], [10.093, 0.967, 18.306], [2.215, 0.576, 18.649], [1.449, 2.772, 23.963], [8.7, 0.906, 19.823], [2.599, 4.521, 23.537], [9.099, 8.021, 21.948], [8.944, 8.291, 16.342], [0.01, 6.27, 22.438], [9.14, 9.776, 23.899], [2.695, 5.985, 19.383], [9.454, 8.664, 14.305], [3.206, 6.258, 15.99], [4.574, 9.763, 20.105], [0.021, 9.704, 16.397], [9.139, 2.776, 23.901], [6.698, 2.773, 23.956], [2.598, 1.021, 23.536], [6.379, 1.024, 22.138], [7.816, 2.823, 19.734], [7.845, 4.523, 23.53], [3.949, 4.496, 19.85], [1.449, 9.77, 23.961], [0.012, 2.773, 22.433], [9.101, 1.029, 21.945], [0.799, 9.674, 18.412], [3.847, 1.153, 19.7], [7.639, 9.748, 20.236], [8.294, 0.734, 13.545], [0.079, 4.697, 18.388], [2.598, 8.02, 23.539], [6.931, 7.492, 13.17], [8.645, 8.112, 19.887], [5.26, 6.274, 22.428], [6.374, 4.524, 22.139], [7.845, 8.022, 23.53], [5.083, 6.348, 20.259], [6.515, 2.751, 18.164], [3.851, 1.024, 21.951], [1.982, 8.103, 17.328], [6.698, 6.274, 23.954], [3.892, 9.776, 23.908], [6.354, 6.278, 18.389], [3.85, 8.027, 21.952], [3.67, 7.925, 19.87], [7.848, 1.024, 23.528], [1.127, 1.022, 22.147], [0.014, 9.771, 22.432], [10.255, 6.324, 20.348], [9.063, 4.584, 19.799], [10.293, 2.824, 20.276], [5.261, 2.773, 22.43], [2.046, 2.428, 16.032], [4.631, 3.811, 15.559], [7.328, 9.355, 15.689], [1.125, 4.524, 22.151], [1.451, 6.271, 23.969], [3.894, 6.274, 23.905], [7.708, 6.282, 19.963], [6.699, 9.774, 23.956], [2.668, 2.997, 19.459], [5.07, 2.72, 20.344], [9.096, 4.529, 21.946], [3.847, 4.527, 21.949], [9.14, 6.272, 23.91], [7.364, 0.781, 18.169], [1.127, 8.017, 22.15], [3.893, 2.068, 14.853], [5.26, 9.774, 22.433], [8.376, 4.58, 16.073], [0.54, 1.873, 14.02], [6.376, 8.024, 22.14], [2.08, 8.164, 14.158], [0.932, 6.574, 18.722], [0.567, 10.25, 14.344], [7.287, 2.848, 16.382], [6.026, 10.05, 17.043], [10.186, 9.795, 20.231], [9.924, 8.022, 18.26], [1.818, 8.431, 19.717], [5.212, 6.302, 11.486], [0.919, 2.635, 18.254], [6.972, 2.253, 13.57], [1.456, 4.433, 14.413], [6.261, 5.93, 16.314], [7.01, 4.483, 14.435], [5.27, 4.472, 18.377], [4.094, 8.813, 15.765], [8.148, 9.18, 12.722], [2.436, 6.06, 14.135], [5.483, 1.03, 15.188], [4.566, 7.668, 17.961], [4.452, 4.294, 11.335], [4.881, 1.42, 18.002], [4.798, 5.896, 13.937]]}, "structure_after_r2SCAN": {"cell_angstrom": [10.5, 10.5, 29.0], "elements": "O O O O O Si Si O O O O O O O Si O O Si O O O Si Si Si Si O O Si O O O Si O Si O O O O O O O Si O O O Si O Si O O Si Si O O Si O Si O O Si Si O O O Si O Si O O Si O Si O O O O Hf Hf O Hf Hf O O O O O O O O Hf O O Hf Hf O Hf O Hf Hf O O O Hf O Hf Hf O Hf O Hf O O O O Hf O Hf Hf O Hf O Hf O Hf O O O O O O O O O O O O O O O Hf Hf Hf O O O Sc Ce O Ce O O O O Ce Ce O O O O O Ce Sc O O Ce O O", "tags": "00010000110000011110000101110100111110010010011010111110110100111001111021121221221111122221212221111121122211212212122211121112221211222121211211111111111111111111111", "positions_angstrom": [[8.595, 2.858, 5.031], [7.49, 2.323, 7.341], [4.572, 2.184, 7.625], [4.591, 8.892, 9.984], [8.938, 7.068, 8.282], [7.246, 3.088, 5.932], [4.482, 1.883, 6.036], [7.182, 4.684, 6.215], [7.814, 3.488, 11.818], [3.493, 0.732, 9.545], [0.291, 10.341, 7.695], [3.583, 8.041, 5.579], [9.866, 8.601, 5.989], [5.073, 6.066, 6.143], [10.054, 2.414, 5.633], [10.18, 4.746, 11.426], [2.251, 5.602, 11.971], [4.871, 1.513, 9.078], [9.27, 6.471, 15.767], [5.875, 2.416, 5.352], [7.478, 7.368, 6.181], [3.532, 6.531, 6.183], [8.811, 2.454, 8.263], [6.074, 9.547, 10.112], [6.568, 6.095, 6.718], [8.796, 3.683, 9.318], [1.094, 5.765, 9.507], [5.45, 7.124, 12.743], [2.935, 6.519, 7.704], [3.471, 4.713, 9.585], [10.207, 0.818, 5.295], [3.209, 9.513, 6.167], [5.264, 2.668, 10.125], [0.617, 8.863, 10.914], [0.349, 7.346, 11.418], [0.345, 9.873, 12.131], [9.012, 1.134, 9.193], [2.65, 5.409, 5.369], [6.499, 6.269, 8.339], [10.082, 3.489, 15.711], [4.184, 0.282, 5.791], [2.167, 3.931, 5.91], [2.006, 9.072, 10.151], [8.343, 9.506, 7.808], [10.048, 2.59, 7.243], [7.656, 6.864, 9.311], [4.75, 2.741, 13.007], [9.527, 10.202, 8.705], [8.032, 5.856, 10.499], [0.786, 3.398, 5.207], [0.931, 3.166, 14.853], [3.51, 7.75, 16.562], [9.855, 9.248, 9.952], [6.016, 0.314, 9.064], [0.882, 5.814, 11.126], [2.064, 4.099, 7.545], [3.288, 9.628, 9.345], [4.473, 8.421, 12.977], [1.741, 9.798, 5.571], [8.702, 4.379, 10.799], [8.673, 8.107, 7.013], [3.147, 9.31, 7.769], [7.488, 8.108, 17.785], [7.932, 4.821, 17.829], [3.503, 9.128, 14.072], [3.262, 2.797, 5.506], [2.335, 5.307, 8.615], [7.151, 8.301, 9.93], [3.087, 0.198, 13.999], [5.645, 5.081, 14.981], [6.524, 10.128, 11.563], [0.245, 10.005, 6.105], [3.966, 2.866, 23.694], [10.178, 1.054, 18.123], [2.298, 0.681, 18.446], [1.525, 2.865, 23.754], [8.776, 0.982, 19.625], [2.674, 4.615, 23.328], [9.174, 8.114, 21.74], [9.038, 8.358, 16.159], [0.086, 6.364, 22.23], [9.215, 9.87, 23.69], [2.795, 6.08, 19.143], [9.562, 8.71, 14.152], [3.308, 6.35, 15.851], [4.652, 9.859, 19.877], [0.082, 9.81, 16.231], [9.214, 2.869, 23.692], [6.773, 2.867, 23.747], [2.673, 1.114, 23.327], [6.454, 1.117, 21.929], [7.914, 2.908, 19.521], [7.92, 4.616, 23.321], [4.029, 4.589, 19.649], [1.525, 9.863, 23.753], [0.088, 2.866, 22.224], [9.177, 1.123, 21.736], [0.893, 9.766, 18.228], [3.932, 1.252, 19.5], [7.712, 9.822, 19.991], [8.418, 0.744, 13.449], [0.148, 4.786, 18.164], [2.674, 8.113, 23.33], [6.944, 7.539, 13.115], [8.741, 8.187, 19.684], [5.336, 6.367, 22.22], [6.45, 4.617, 21.93], [7.921, 8.116, 23.322], [5.167, 6.436, 20.051], [6.601, 2.839, 17.957], [3.926, 1.117, 21.742], [2.098, 8.254, 17.132], [6.774, 6.367, 23.745], [3.967, 9.869, 23.699], [6.435, 6.35, 18.205], [3.925, 8.121, 21.743], [3.747, 8.022, 19.675], [7.923, 1.117, 23.319], [1.202, 1.116, 21.938], [0.089, 9.864, 22.223], [10.345, 6.413, 20.134], [9.15, 4.67, 19.587], [10.391, 2.927, 20.065], [5.336, 2.866, 22.221], [2.071, 2.438, 15.848], [4.704, 3.851, 15.416], [7.422, 9.429, 15.51], [1.2, 4.617, 21.942], [1.527, 6.364, 23.76], [3.97, 6.367, 23.696], [7.795, 6.354, 19.759], [6.775, 9.867, 23.748], [2.754, 3.079, 19.298], [5.172, 2.808, 20.124], [9.171, 4.622, 21.737], [3.923, 4.62, 21.74], [9.215, 6.366, 23.701], [7.459, 0.892, 17.96], [1.202, 8.111, 21.941], [3.949, 2.105, 14.709], [5.336, 9.867, 22.224], [8.436, 4.684, 15.873], [0.655, 2.007, 13.762], [6.452, 8.118, 21.931], [2.12, 8.274, 14.042], [1.021, 6.651, 18.509], [0.62, 10.384, 14.196], [7.358, 2.91, 16.142], [6.134, 10.092, 16.909], [10.264, 9.877, 20.032], [10.028, 8.097, 18.056], [1.896, 8.51, 19.53], [5.283, 6.347, 11.35], [1.011, 2.72, 18.072], [7.06, 2.279, 13.587], [1.575, 4.526, 14.333], [6.333, 5.991, 16.126], [7.052, 4.567, 14.24], [5.353, 4.552, 18.18], [4.199, 8.906, 15.57], [8.189, 9.214, 12.627], [2.505, 6.168, 14.005], [5.557, 1.081, 15.04], [4.675, 7.785, 17.769], [4.543, 4.322, 11.261], [4.97, 1.487, 17.792], [4.82, 5.928, 13.777]]}, "run_times": ["melt and quench of 2 cells with the learned potential PET-MAD, 64 runs (167 atoms): 2,553 to 7,236 s each on 4 vCPUs (AMD EPYC, Intel Xeon).", "r²SCAN relaxation, 128 runs (167 atoms): 514 to 8,829 s each on 16 vCPUs (AMD EPYC, Intel Xeon).", "HSE06 single point, 4 runs (167 atoms): 463 to 1,348 s each on 16 vCPUs (AMD EPYC, Intel Xeon)."]}